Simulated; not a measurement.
{"formula": "BeSiAs2", "space_group": "I-42d", "property": "point defect", "of": {"defect": "Cr on Be's site"}, "method": {"name": "HSE06 supercell at one k-point, with the atoms held where r²SCAN left them after a search in PBEsol, and corrected for its size", "program": "VASP 6.6.1, with our DFT code for the band gap and the permittivities, and pydefect 0.10.1 for the correction", "known_error": "Twelve levels of V to Ni in five semiconductors, none an oxide or halide, lay 0.2 eV too near the valence band on average and up to 0.75."}, "notes": ["Charges from +4 to −2 were calculated, in a supercell of 48 atoms whose images lie 10.0 Å apart. There, at one mean-value k-point, away from Γ, VASP relaxed 30 defect structures with PBEsol, and then, with r²SCAN, the best at each charge that the defect held. A relaxation stops, often at its first step in the second functional, once it is predicted to gain under 4 meV more in the first or 8 meV in the second, and that gain is counted. One that runs out of steps may have up to 50 meV left. The size correction (after Kumagai and Oba) uses a static permittivity of 10.5 to 10.8 by axis.", "Where Cr has a partly filled d or f shell, its levels are less sure, since its structures and spins are r²SCAN's, and a hybrid too can misplace such a shell.", "Only the nearest neighbours are listed, so longer bonds may be left out.", "The remaining notes are on the crystal's structure and ground state.", "The gap in r²SCAN is typically 20 to 30% too narrow, by our tests."], "values": {"host_band_gap_eV": 1.66, "stable_charges": [1, 0, -1], "transition_levels": [{"charges": "+1/0", "above_valence_band_eV": 0.32, "below_conduction_band_eV": 1.34}, {"charges": "0/-1", "above_valence_band_eV": 1.27, "below_conduction_band_eV": 0.39}]}, "structure": {"cell": {"a": 5.334, "c": 10.646}, "sites": [["Be", "4a", 0, 0, 0], ["Si", "4b", 0, 0, 0.5], ["As", "8d", 0.2331, 0.25, 0.125]], "relaxed_in": "r²SCAN", "starting_structure": "a calculated one from the Materials Project"}, "ground_state": {"method": "r²SCAN", "program": "our DFT code", "energy_above_hull_meV_per_atom": 0, "magnetic_order": "none"}, "notes_on_the_results": {"notes": ["VASP then ran HSE06 on four of the defect's structures and on the perfect cell, with the atoms held. Those are the states that were stable in r²SCAN or might become so, and the hybrid hasn't tested any other charge. The valence-band top is the perfect cell's highest level, moved by r²SCAN's step from its k-point to the true top, and the gap of 1.7 eV is HSE06's by our DFT code.", "As the Fermi level rises through the gap, the defect's charge goes from +1 to 0, then −1. (+1/0) lies 0.32 eV above the valence-band top and 1.34 eV below the conduction-band bottom. (0/−1) lies 1.27 eV above the valence-band top and 0.39 eV below the conduction-band bottom.", "Counting from the valence-band top, the study from r²SCAN's energies, in the same gap, has (+1/0) at 0.49 eV; (0/−1) at 1.27 eV.", "At a charge of +1, with three unpaired electrons and 85% of the atoms' spin on one Cr, it has 4 As at 2.43 Å, where Be had 4 As at 2.26 Å. At a charge of 0, with four unpaired electrons and 91% of the atoms' spin on one Cr, it has 4 As at 2.43 Å, where Be had 4 As at 2.26 Å. At a charge of −1, with five unpaired electrons and 91% of the atoms' spin on one Cr, it has 4 As at 2.43 Å, where Be had 4 As at 2.26 Å."]}, "run_times": {"this_property": ["Our DFT code, r²SCAN single point (8 atoms, 75 k-points): 7 s on 4 vCPUs (AMD EPYC).", "Our DFT code, HSE06 single point with band energies (8 atoms, 5×5×5 k-mesh, bands at 2 k-points): 38 s on 16 vCPUs (AMD EPYC).", "Our DFT code, r²SCAN single point with band energies (8 atoms, 147 k-points, bands at 4 k-points): 8 s on 4 vCPUs (AMD EPYC).", "Our DFT code, r²SCAN DFPT Γ-point phonons, permittivity and Born charges with their ground state (8 atoms, 147 k-points, further k-points of its own for the field's response): 25 s on 16 vCPUs (AMD EPYC).", "pydefect, finite-size charge corrections, 33 runs: 2 to 3 s each on 4 vCPUs, summing to 76 s.", "Its runs, timed or not, include those on the perfect crystal, and the semilocal search for the defect's structures."]}}